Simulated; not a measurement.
{"formula": "Pb6As2PI3", "space_group": "C2/m", "property": "orbital make-up of the electronic states", "method": {"name": "r²SCAN+rVV10, with Löwdin's projections of the states", "program": "our DFT code", "known_error": "In our tests on 61 crystals, our DFT code and VASP agreed within 0.05 eV on a centre and 1 point on a share nine times in ten, but another choice of orbitals often changes a share by 10 to 60% of itself, and typically moves a centre by 0.1 eV, or by 0.3 for an early metal's d and 0.7 for a metal's p."}, "notes": ["Our DFT code projects the states on free atoms' orbitals, made orthogonal by Löwdin's method, and our own script averages over energy, so counts and shares are approximate.", "A shell's centre is the mean energy of the middle 80% of its filled states, over all its element's atoms, and its marks are the means around their 10% and 90% points. Its count includes its share of the bonds, so a formally empty shell has one too.", "Energies are from the Fermi level, and states are counted down to −17 eV. A shell may have gaps between its marks, so its centre is a mean and needn't be a level. Weight in a distant band can pull a mark far out, and the centre too.", "Densities of states are of both spins, and are converged to about 5%, except beside narrow peaks and in dips. Those at the Fermi level are averaged over about 0.1 eV, so beside a steep edge they take in its tail.", "The rest of the states lies in shells that aren't named, such as most elements' outer s, or in no orbital, as between the atoms.", "These states are calculated without spin–orbit coupling, which would split I 5p and Pb 6p."], "structure": {"cell": {"a": 7.563, "b": 13.109, "c": 8.183, "beta": 107.98}, "sites": [["Pb", "4i", 0.2614, 0, 0.8032], ["Pb", "8j", 0.2288, 0.1635, 0.1961], ["As", "4g", 0, 0.3335, 0], ["P", "2a", 0, 0, 0], ["I", "2d", 0, 0.5, 0.5], ["I", "4h", 0, 0.1685, 0.5]], "relaxed_in": "r²SCAN+rVV10", "starting_structure": "a calculated one from the Alexandria database"}, "values": {"filled_shells": {"Pb 6s": {"electrons_per_atom": 1.9, "centre_eV": -8.28, "lower_mark_eV": -10.9, "upper_mark_eV": -2.9}, "Pb 6p": {"electrons_per_atom": 1.7, "centre_eV": null, "lower_mark_eV": null, "upper_mark_eV": -1.6}, "As 4s": {"electrons_per_atom": 1.6, "centre_eV": -10.81, "lower_mark_eV": -12.4, "upper_mark_eV": -7.3}, "As 4p": {"electrons_per_atom": 3.8, "centre_eV": -2.79, "lower_mark_eV": null, "upper_mark_eV": -1.1}, "P 3p": {"electrons_per_atom": 3.8, "centre_eV": -2.96, "lower_mark_eV": null, "upper_mark_eV": -1.3}, "I 5p": {"electrons_per_atom": 5.2, "centre_eV": -3.47, "lower_mark_eV": -5.0, "upper_mark_eV": -2.1}}, "states_at_the_fermi_level_per_eV_per_atom": 0.027, "mean_states_per_eV_per_atom_in_ranges_from_the_fermi_level": {"−1.5 to 0 eV": 0.24, "−0.3 to 0 eV": 0.032, "0 to 0.3 eV": 0.045, "0 to 1.5 eV": 0.42}, "shares_at_the_fermi_level_percent": {"Pb 6p": 50, "As 4p": 15, "As 4s": 8, "P 3p": 7, "Pb 6s": 6, "I 5p": 2, "the rest": 11}, "states_at_the_fermi_level_per_eV_per_atom_of_its_element": {"Pb 6s": 0.003, "Pb 6p": 0.027, "As 4s": 0.012, "As 4p": 0.025, "P 3p": 0.024, "I 5p": 0.002}}, "ground_state": {"method": "r²SCAN+rVV10", "program": "our DFT code", "energy_above_hull_meV_per_atom": 0, "magnetic_order": "none"}, "notes_on_the_results": {"notes": ["Part of Pb 6p lies far down, among the s bands, which pull its lower mark down to −11.4 eV, and can pull its centre too, which comes out at −4.13 eV, so neither is given as a value.", "Part of As 4p lies far down, among the s bands, which pull its lower mark down to −7.5 eV, so that isn't given as a value.", "Part of P 3p lies far down, among the s bands, which pull its lower mark down to −7.5 eV, so that isn't given as a value.", "Within 1.5 eV of the Fermi level the density of states, per eV and atom and averaged over about 0.1 eV, is highest (0.95) at the upper end of that range. Within 1.5 eV of the Fermi level it is lowest (0.022) at −0.05 eV.", "The remaining notes are on the crystal's structure and ground state.", "Spin–orbit coupling takes the ground state's density of states at the Fermi level from 0.03 to 0.06 per eV per atom."]}, "run_times": {"this_property": ["Our DFT code, r²SCAN+rVV10 single point with density of states (12 atoms, 180 k-points, 1,089-point k-mesh for the density of states): 95 s on 16 vCPUs (Intel Xeon)."]}}